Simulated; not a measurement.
{"formula": "Sr5InS6", "space_group": "C2/m", "property": "band gap", "method": {"name": "HSE06, without phonons or spin–orbit coupling", "program": "dft", "known_error": "We have no test on such magnets, and in our tests on 44 magnetic insulators of 3d metals HSE06 missed the measured gap by 0.7 eV on average."}, "notes": ["Whether the gap is direct is judged in the zone of the magnetic cell, which is twice as large as the crystal's primitive cell and folds its bands.", "HSE06 with spin–orbit coupling isn't set up here for magnets.", "Spin–orbit coupling, which is left out, may change this gap.", "The remaining notes are on the crystal's structure and ground state.", "r²SCAN+rVV10 can choose the wrong magnetic order, or give one to a crystal that really has none."], "structure": {"cell": {"a": 7.312, "b": 12.66, "c": 7.31, "beta": 109.43}, "sites": [["Sr", "2a", 0, 0, 0], ["Sr", "4g", 0, 0.3345, 0], ["Sr", "4h", 0, 0.167, 0.5], ["In", "2d", 0, 0.5, 0.5], ["S", "4i", 0.2537, 0, 0.7462], ["S", "8j", 0.2468, 0.336, 0.7476]], "relaxed_in": "r²SCAN+rVV10", "starting_structure": "a calculated one from the Alexandria database"}, "values": {"band_gap_eV": 0.74, "gap_type": "indirect", "least_direct_gap_eV": 0.82, "band_gap_with_spin_orbit_eV": null, "sizes_of_the_largest_moments_within_atomic_spheres_μB": {"In": 0.31}}, "ground_state": {"method": "r²SCAN+rVV10", "program": "dft", "energy_above_hull_meV_per_atom": 82, "band_gap_eV": 0.36, "magnetic_order": "antiferromagnetic"}, "run_times": {"this_property": ["HSE06 single point with band energies (24 atoms, 12 k-points, bands at 7 k-points, spin-polarised): 77 s on 16 vCPUs (AMD EPYC)."]}}